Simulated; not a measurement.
{"material": "amorphous Al₆₅Si₃₅ oxynitride with 37% N", "nominal_atomic_percent": {"Al": 26.93, "N": 21.67, "O": 36.9, "Si": 14.5}, "how_its_cells_were_made": "The learned potential PET-MAD-S 1.6 cooled 6 melts of about 99 atoms (starting temperature 3700 to 4300 K) at 82 to 94 K/ps, with its pressure corrected to DFT's, to 45% of their starting temperature, and then to 300 K in a few ps. VASP, in r²SCAN+rVV10 without spin, then relaxed each glass's atoms and volume at 0 K. Springs kept the hot anions from pairing. So fast a quench leaves more disorder than a real glass has, and the composition may really crystallise or unmix.", "cells": 6, "density": {"method": "The volume that VASP's r²SCAN+rVV10 gave after the learned potential's quench.", "known_error": "It was 4% from the measured density (root mean square) in 45 oxide glasses and dense films.", "g_per_cm3": 3.02}, "thermal_conductivity": {"method": "Calculated by the harmonic theory of Allen and Feldman, in r²SCAN+rVV10 without spin, by our plane-wave PAW DFT code. That relaxed each cell's atoms again at its volume, to 0.003 eV/Å, and found its force constants by perturbation theory, at 500 eV and Γ. They were interpolated to 4×4×4 wavevectors, with the long-ranged forces of the Born charges. A mode's diffusivity sums its couplings to the others by the heat flux, and we gave that sum's delta function a Gaussian's standard deviation of 1.6 meV, which is four spacings of the lower half of the modes. The modes have Bose–Einstein statistics, and the structure is frozen at every temperature. Anharmonicity, the long free paths of sound waves, any electrons' heat and a film's interfaces are left out.", "known_error": "It usually reads low, and it failed its check on films. For about 55 bulk oxide glasses at room temperature, it gave a median 0.8 of the measured value, and 0.65 to 1.1 for eight in ten. About a quarter of those were measured as diffusivities, which we multiplied by our own heat capacities. For 19 oxide and nitride films the median was 0.8 too, but that range was 0.5 to 1.6, and it predicted the changes between one laboratory's films no better than assuming none. In–Zn and In–Ga–Zn oxides read 0.45 to 0.75, and no oxide of Hf or Zr could be checked. Other temperatures are nearly unchecked, and the cold values can be much lower still, as Si₃N₄'s was at 100 K.", "numerical_tests": "In tests on three to fourteen oxide cells each, other k-points, a higher cutoff or HSE06 moved the value at 300 K by under 2%. Twice the atoms moved Al₂O₃'s by 2%, and SiO₂'s by −1 ± 8%. VASP's force constants, with our own sum, agreed within 3% in two cells.", "cautions": ["Some of these results are doubtful; see the notes after them."], "at_300_k_w_per_m_k": 1.36, "its_standard_error_over_the_cells": 0.02, "by_cell_at_300_k_w_per_m_k": {"1": 1.39, "2": 1.4, "3": 1.35, "4": 1.34, "5": 1.28, "6": 1.42}, "thermal_diffusivity_at_300_k_mm2_per_s": 0.601, "by_temperature_w_per_m_k": {"100 K": 0.529, "150 K": 0.836, "200 K": 1.07, "250 K": 1.24, "300 K": 1.36, "400 K": 1.53, "500 K": 1.63, "600 K": 1.69}, "notes_on_the_results": {"cautions": ["In cells 3, 4 and 6, halving or doubling the Gaussian changes the value at 100 K by 11 to 12%."]}}, "minimum_thermal_conductivity": {"method": "Cahill and Pohl's formula, for comparison, with the speeds of sound from Voigt's averages of VASP's r²SCAN+rVV10 elastic constants. For those a learned potential proposed how the ions follow a strain.", "known_error": "For about 75 oxides and nitrides, the value at 300 K was a median 1.0 times the measured one, and 0.7 to 1.6 for eight in ten. Such cells' Young's moduli average about a fifth under the measured ones, so the speeds are probably a tenth low.", "longitudinal_and_transverse_speeds_km_per_s": [8.4, 4.73], "at_300_k_w_per_m_k": 1.5, "at_high_temperature_w_per_m_k": 2.0}, "thermodynamics": {"method": "Our harmonic sums over the same r²SCAN+rVV10 modes of our DFT code, at constant volume.", "known_error": "They weren't checked against measurements. They leave out anharmonicity, expansion, the glass transition and the configurational entropy.", "heat_capacity_j_per_g_k": {"100 K": 0.209, "150 K": 0.374, "200 K": 0.522, "250 K": 0.648, "300 K": 0.751, "400 K": 0.899, "500 K": 0.992, "600 K": 1.05}, "vibrational_entropy_at_300_k_j_per_k_and_mole_of_atoms": 12.3, "zero_point_energy_mev_per_atom": 98.3}, "vibrations": {"method": "Our sums over the same harmonic r²SCAN+rVV10 modes and Allen–Feldman diffusivities of our DFT code, with the cells pooled. A participation ratio is 1 where all atoms share a mode's energy equally.", "known_error": "They weren't checked against measurements. In four cells of various glasses, VASP's wavenumbers agreed within about 5 cm⁻¹ (root mean square). So small a cell describes the lowest band poorly, and overstates a localised mode's participation ratio.", "columns": ["per cent of the modes", "their mean diffusivity in mm²/s", "per cent of the conductivity at 300 K", "their mean participation ratio at Γ", "per cent of the infrared intensity at Γ, by the Born charges of every cell"], "by_wavenumber_per_cm": {"0 to 100": [2.0, 1.535, 8.2, 0.29, 0.5], "100 to 200": [9.7, 0.847, 21.3, 0.47, 1.6], "200 to 300": [13.7, 0.732, 24.2, 0.48, 3.1], "300 to 400": [14.1, 0.635, 19.5, 0.48, 6.0], "400 to 500": [11.5, 0.519, 11.2, 0.48, 8.6], "500 to 600": [10.3, 0.423, 6.9, 0.41, 10.2], "600 to 700": [10.1, 0.3, 3.9, 0.35, 13.9], "700 to 800": [9.4, 0.228, 2.2, 0.25, 20.0], "800 to 900": [7.2, 0.236, 1.4, 0.22, 13.5], "900 to 1000": [5.6, 0.214, 0.7, 0.14, 10.5], "1000 to 1100": [4.4, 0.208, 0.4, 0.1, 8.6], "1100 to 1200": [2.0, 0.161, 0.1, 0.06, 3.5], "1200 to 1300": [0.1, 0.032, 0.0, 0.02, 0.2]}}, "dielectric_response": {"method": "Perturbation theory in r²SCAN+rVV10 by our DFT code, on a shifted 2×2×2 mesh, with the ions' part from the harmonic modes at Γ. One soft mode can dominate that part in a cell, so these are medians over every cell.", "known_error": "These weren't themselves checked against measurements. In 356 oxide cells both constants were a median 2% above those of a method in VASP, whose static constant erred by about 25% against measured oxides. That one was 1.6 to 1.8 times too high for five of nine films with much La or Zr, and only 0.4 to 0.6 of the four highest measured constants, those of Nb₂O₅, SrTa₂O₆, LaLuO₃ and a bismuth borate.", "electronic_dielectric_constant": 3.24, "static_dielectric_constant": 9.11, "mean_born_charges_e": {"Al": 2.77, "N": -2.24, "O": -1.94, "Si": 3.13}}, "run_times": ["r²SCAN+rVV10 relaxation, perturbation theory with a field and Allen–Feldman sums in our DFT code, 6 runs (99 to 101 atoms): 325 to 418 s each on 16 vCPUs (AMD EPYC)."]}